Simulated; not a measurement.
{"formula": "Li4MnTaO6", "space_group": "C2", "property": "Bader charges", "method": {"name": "r²SCAN+U (U = 1.7 eV on Mn), with Bader's analysis of the density", "program": "our DFT code", "known_error": "In our tests on over 100 crystals, our DFT code's and VASP's mean charges of an element differed by 0.01 e in the median, and by about 0.3 e at most, in perchlorates, where our DFT code's match a calculation with all the electrons."}, "notes": ["Sites are numbered by element in the order of the structure's list, and are given only where an element's atoms differ by 0.05 e or more.", "A Bader charge is not an oxidation state: in a salt it's usually smaller, and in an alloy it also counts how the atoms share the space.", "Our own script averages the atoms' charges, and gives any maximum of the density on a bond between two like atoms of a non-metal or metalloid to those atoms.", "The values leave out spin–orbit coupling.", "The remaining notes are on the crystal's structure and ground state.", "In our tests on oxides, the gap in r²SCAN with a U missed measured ones by 0.5 eV on average, and was about as often too wide as too narrow.", "r²SCAN+U can choose the wrong magnetic order, or give one to a crystal that really has none."], "caution": "The crystal's structure or ground state is in some doubt; see the notes after the results.", "values": {"mean_charges_e": {"Li": 0.9, "Mn": 1.79, "Ta": 2.95, "O": -1.39}, "charges_of_unlike_sites_e": {"O1": -1.39, "O2": -1.42, "O3": -1.37}, "mean_basin_volumes_Å3": {"Li": 3.0, "Mn": 7.6, "Ta": 8.8, "O": 13.7}}, "structure": {"cell": {"a": 5.079, "b": 9.017, "c": 5.079, "beta": 108.01}, "sites": [["Li", "2a", 0, 0, 0], ["Li", "2a", 0, 0.3158, 0], ["Li", "2a", 0, 0.6671, 0], ["Li", "2b", 0, 0.1653, 0.5], ["Mn", "2b", 0, 0.8331, 0.5], ["Ta", "2b", 0, 0.5024, 0.5], ["O", "4c", 0.2378, 0.4877, 0.2601], ["O", "4c", 0.2314, 0.6554, 0.7375], ["O", "4c", 0.2438, 0.8395, 0.2802]], "relaxed_in": "r²SCAN+U (U = 1.7 eV on Mn)", "starting_structure": "a calculated one from the Open Quantum Materials Database"}, "ground_state": {"method": "r²SCAN+U", "program": "our DFT code", "energy_above_hull_meV_per_atom": 32, "magnetic_order": "ferromagnetic", "kind_of_order_is_decided_in_this_method": false}, "notes_on_the_results": {"notes": ["The remaining notes are on the crystal's structure and ground state.", "The magnetic order is undecided, since the lowest states are too close to rank with confidence.", "The gap depends on the order: in r²SCAN+U and on the same k-points, another state, with opposed spins and no net moment, has a gap that is 0.23 eV wider."]}, "run_times": {"this_property": ["Our DFT code, r²SCAN+U single point with Bader charges (12 atoms, 384 k-points, spin-polarised): 28 s on 16 vCPUs (AMD EPYC)."]}}